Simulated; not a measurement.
{"formula": "NaLa2(CO3)3F", "space_group": "P-6m2", "property": "band gap under pressure", "method": {"name": "r²SCAN, from cells of slightly less and more volume with the shape and atoms relaxed, at 0 K", "program": "dft", "known_error": "In our tests of r²SCAN on nine mostly stiff crystals without moments, the gap's dE/d ln V was on average 1.0 eV from the measured one and its dE/dP 7 meV per GPa, though a soft crystal's error per GPa can be many times that."}, "notes": ["The remaining notes are on the crystal's structure and ground state.", "The gap in r²SCAN is typically 20 to 30% too narrow, by our tests."], "structure": {"cell": {"a": 5.099, "c": 8.657}, "sites": [["Na", "1a", 0, 0, 0], ["La", "2h", "1/3", "2/3", 0.2749], ["C", "1b", 0, 0, 0.5], ["C", "2i", "2/3", "1/3", 0.1938], ["O", "3k", 0.1456, 0.8544, 0.5], ["O", "6n", 0.8119, 0.1881, 0.1964], ["F", "1c", "1/3", "2/3", 0]], "relaxed_in": "r²SCAN", "starting_structure": "a calculated one from the Open Quantum Materials Database"}, "values": {"gap_slope_with_pressure_meV_per_GPa": 60.4, "gap_slope_with_log_volume_eV": -5.87, "least_direct_gap_slope_with_log_volume_eV": -5.88, "hydrostatic_bulk_modulus_GPa": 97.2}, "ground_state": {"method": "r²SCAN", "program": "dft", "energy_above_hull_meV_per_atom": 0, "band_gap_eV": 4.27, "magnetic_order": "none"}, "notes_on_the_results": {"notes": ["With 2% less and more volume (steps of 0.02 in ln V), and the shape and atoms relaxed, the pressure changes by +2.04 and −1.84 GPa, which is a bulk modulus of 97.2 GPa. Each 1% of volume changes a by 0.29% and c by 0.43%.", "The r²SCAN gap changes by +113 meV when squeezed and by −122 meV when stretched, so dE/d ln V is −5.87 eV and dE/dP is 60.4 meV per GPa.", "The gap stays direct, so the least direct gap has nearly the same slope."]}, "run_times": {"this_property": ["r²SCAN relaxation in a fixed cell, 5 runs (16 atoms, 320 k-points): from 12 s (1 step) to 23 s (5 steps) on 16 vCPUs (AMD EPYC), summing to 78 s.", "r²SCAN single point with band energies, 3 runs (16 atoms, 75 k-points, bands at 22 k-points): 11 to 12 s each on 4 vCPUs (AMD EPYC), summing to 34 s.", "Together these used 23 vCPU-minutes."]}}